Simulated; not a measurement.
{"formula": "NiMn5S8", "space_group": "F-43m", "property": "optical response and colour of a metal", "method": {"name": "r²SCAN", "program": "dft", "known_error": "In our tests on 21 metals, its reflectance near 633 nm missed the measured one by 4 percentage points in the median, but by 19 to 28 in copper, TiN and AuAl₂, and in an earlier test by 38 in VN."}, "notes": ["The spectrum is that of independent particles, without local fields or spin–orbit coupling. The free electrons' damping isn't calculated, but taken as 0.1 eV. The transitions between bands are smeared by 0.1 eV, and their lifetimes, which would smooth peaks and dips, are left out.", "A reflectance is a flat surface's at normal incidence, and the colour is that of its mirror reflection in daylight. They and ε are means over polarisations. The film is free-standing and has that mean ε, and the sunlight is AM1.5G. The sphere is far smaller than the wavelength, and a value for a range is a mean over photon energy. The dip is the lowest clear local minimum from 390 to 750 nm, and its place is only rough.", "These are the figures of the magnetic order that is given, and can change much with that order. The plasma energy and colour can be far off if the moments are false.", "The lowest plasmon is taken as the first energy at which ε₁ rises through zero with an ε₂ under 2, or under 5 if that zero is sharp. The strongest peak of energy loss can lie far higher. Over 8 eV ε₁ often grazes zero, so the plasmon can be many eV wide, and another zero could have counted. Its energy hasn't been tested against measurement.", "The remaining notes are on the crystal's structure and ground state.", "Without a U, r²SCAN can turn an insulating sulfide or selenide with moments into a metal, as r²SCAN did GaV₄S₈ in our tests, though most such metals had no gap in HSE06 either.", "r²SCAN can give a metal moments that are too large, or that the real one lacks, and can choose the wrong order.", "r²SCAN's large moments on Mn made several metals' volumes over 5% too large in our tests."], "caution": "The crystal's structure or ground state is in some doubt; see the notes after the results.", "structure": {"cell": {"a": 9.985}, "sites": [["Ni", "4a", 0, 0, 0], ["Mn", "4c", 0.25, 0.25, 0.25], ["Mn", "16e", 0.6253, 0.6253, 0.6253], ["S", "16e", 0.3841, 0.3841, 0.3841], ["S", "16e", 0.8702, 0.8702, 0.8702]], "relaxed_in": "r²SCAN", "starting_structure": "a calculated one from the Alexandria database"}, "values": {"unscreened_plasma_energy_of_free_electrons_eV": 1.96, "lowest_plasmon_eV": 20.42, "interband_onset_eV": null, "reflectance_percent": {"450 nm": 37, "550 nm": 34, "633 nm": 30, "650 nm": 29}, "permittivity_at_633_nm": {"ε1": 6.3, "ε2": 6.8}, "dip_in_reflectance": {"wavelength_nm": 740, "reflectance_percent": 27}, "interband_ε2": {"0.5 eV": 33, "0.75 eV": 21, "1 eV": 15, "1.25 eV": 13, "1.5 eV": 7.3, "2 eV": 7.0, "3 eV": 9.1, "5 eV": 5.2}, "colour_CIELAB": {"L*": 64, "a*": 0, "b*": -3, "C*": 3}, "sunlight_absorbed_by_an_opaque_piece_percent": 61, "daylight_through_a_10_nm_film_percent": 44, "absorption_of_a_small_sphere_in_water_um2_per_um3": {"400 to 700 nm": 15, "700 to 1350 nm": 11}, "mean_interband_ε2_from_800_to_2500_nm": 16}, "ground_state": {"method": "r²SCAN", "program": "dft", "energy_above_hull_meV_per_atom": 22, "magnetic_order": "ferrimagnetic"}, "notes_on_the_results": {"notes": ["The mean ε₁ first rises through zero at 0.71 eV, but with an ε₂ of 22 that is too damped to count as a plasmon. The lowest zero that is sharp, or has little loss, is the plasmon at 20.42 eV.", "Up to 8 eV, the mean ε₂ of the transitions between bands has a local peak of 11 at 2.8 eV. It is already over 1 at 0.3 eV, the lowest energy that is looked at, so no onset is given. A clear window, in which it stays under 1 just above the plasmon, is looked for only where the plasmon lies under 5 eV.", "Between 0.5 and 5 eV, a small sphere of it in water absorbs with its most prominent peak at 1.48 eV, where its cross-section for each volume is 16 μm² per μm³ and ε is 0.61 + 7.7i. By 5 eV that cross-section has risen further, to 56. The sphere's plasmon needs ε₁ near −3.5 and a small ε₂.", "The remaining notes are on the crystal's structure and ground state.", "The Mn ions lie on a symmetry axis and, by a rough count from the net moment, may have their d level partly filled, and no run started from a Jahn–Teller distortion that alternates from ion to ion. So r²SCAN could have missed a gap that needs such a distortion, or an order of the orbitals or charges."]}, "run_times": {"this_property": ["r²SCAN single point with independent-particle optics (14 atoms, 7×7×7 k-mesh, 180 bands, k·p interpolation between the k-points, spin-polarised): 2.7 min on 4 vCPUs (AMD EPYC)."]}}